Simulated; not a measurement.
{"formula": "PdF2", "space_group": "Pa-3", "property": "electric field gradients and quadrupole couplings", "method": {"name": "r²SCAN", "program": "dft", "known_error": "In our tests on 74 crystals, none a known magnet or with a U, 83 quadrupole couplings lay typically 10% from the measured ones, but small ones can be far off, and in four salts with nearly degenerate d orbitals Fe's Mössbauer splittings were mostly 1.6 to 3 times too large."}, "notes": ["The gradients are for atoms at rest. Vzz is the tensor's principal value of largest size.", "The gradients are those of the magnetic state, whose order, uneven filling of the orbitals or slight distortion can give a site a gradient or an asymmetry that the structure's symmetry forbids. Where it makes a site's atoms differ, the largest is given.", "The remaining notes are on the crystal's structure and ground state.", "The measured crystal that matches it was made under high pressure, and may be only metastable at normal pressure.", "r²SCAN can choose the wrong magnetic order, or give one to a crystal that really has none."], "caution": "The crystal's structure or ground state is in some doubt; see the notes after the results.", "structure": {"cell": {"a": 5.331}, "sites": [["Pd", "4a", 0, 0, 0], ["F", "8c", 0.3432, 0.3432, 0.3432]], "relaxed_in": "r²SCAN", "starting_structure": "a measured one from the Crystallography Open Database"}, "values": {"sites": {"Pd": {"Vzz_1e21_V_per_m2": null}, "F": {"Vzz_1e21_V_per_m2": -11.5, "asymmetry": 0.26, "Vzz_axis": "along ⟨111⟩"}}}, "ground_state": {"method": "r²SCAN", "program": "dft", "energy_above_hull_meV_per_atom": 0, "magnetic_order": "antiferromagnetic"}, "notes_on_the_results": {"notes": ["In 10²¹ V/m², Vzz comes out as −1.28 (asymmetry 0.17) at Pd. That isn't given as a value, since it's what is left of large parts that cancel, on which our codes have disagreed.", "By Löwdin's projections, F's p orbital along the axis of Vzz holds 1.98 electrons, and the two across it 1.83 each on average. These counts move charge from anions to cations, so they compare only between sites with like neighbours, and to about 0.03 electron. In our tests an imbalance of under 0.2 electron followed the gradient poorly.", "The remaining notes are on the crystal's structure and ground state.", "In its magnetic order, a distortion strains the crystal by up to 1.8% and shifts atoms by up to 0.03 Å, which is averaged out in the structure that is given.", "Without a U, the gap in r²SCAN of a compound with moments on an open d shell can be several times too narrow."]}, "run_times": {"this_property": ["r²SCAN single point with electric field gradients (12 atoms, 256 k-points, spin-polarised): 24 s on 16 vCPUs (AMD EPYC).", "r²SCAN single point (12 atoms, 256 k-points, spin-polarised): 25 s on 16 vCPUs (AMD EPYC).", "Together these used 13 vCPU-minutes."]}}